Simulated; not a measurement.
{"what": "Modifying a surface, as before an etch: added N, on bare Au(100)", "coverage": "1 N atom in the cell, which is 0.7 per nm², or 1/16 for each (1×1) cell of the unreconstructed face", "series": "The coverage changes, through 1, 4, 8, 12, 16 and 24 in the cell.", "method": "Plane-wave PAW DFT in our DFT code, with a smooth cutoff centred on 570 eV, a Γ-centred 3×3 mesh, a dipole correction, and Gaussian smearing of 0.2 eV, extrapolated to zero. Slabs and gases were relaxed in r²SCAN+rVV10. RPBE and rev-vdW-DF2 are single points on the r²SCAN+rVV10 structures and lattice, and of those only rev-vdW-DF2 has dispersion. The cell keeps the untreated lattice, so a modified layer can be strained. Energies have no zero-point, thermal or spin–orbit terms, and none is a barrier. Each slab's energy had a search for lower electronic states, spin-polarised ones included. Each gas is the lowest of a few shapes, in each functional's own lowest spin, which needn't be the measured ground state.", "starting_surface": "Au₈₀, over 134.5 Å². The slab was cut from the bulk crystal, with 5 atomic layers. The lowest 2 are held at the bulk's places. It lacks any reconstruction that needs a larger cell or another number of atoms, which the real clean face can have.", "search": "Basin hopping with short anneals, on the learned potentials PET-MAD-XS and PET-MAD-S (1.6), which have no spin, tried 5,360 structures, with the added atoms on the surface, in its bonds and beneath it. The lowest structures with other added elements were also tried here, first on a learned potential. The surface's own atoms could move, but none was added or lost. A structure didn't count if a molecule had come off, if two like added atoms had bonded, if one lay among the held atoms, or if it stood over 6 Å above the starting top. DFT calculated 16 of them and relaxed 11, with PET-MAD-S choosing the optimiser's steps. DFT ranked them without spin, apart from the few that had a search for lower states. The lowest in this cell needn't be the real surface's form, nor one that it can reach.", "known_errors": "This kind's check against measurements passed for structures, and missed for energies and levels. In r²SCAN+rVV10, 25 bond lengths of adatoms on metals, Si and Ge were off by a mean 1.3% (0.03 Å), and the commonest site was right in all 30 layers, though for I on Ni(100) the lowest structure was a rebuilt one, and not the measured overlayer. It overbound H, O, Cl and I on metals by a mean 12% of the bond to the free atom (0.41 eV in 14 cases, against a mark of 8%), and by 28% in the four with a halogen. On those 14, rev-vdW-DF2 erred by 12% and RPBE by 5%. They take the lowest calculated coverage, which can be below the measured one. In r²SCAN+rVV10, eight changes of a work function, ionisation energy or electron affinity were off by a mean 38% (0.51 eV, against a mark of 25%), and 11 of 12 measured signs were right. The largest error was 87% (2.6 eV), for O on diamond, where the search found a rebuilt layer that the real surface needn't have. Against nine measured enthalpies of reactions among main-group gases, the bare electronic energies were off by a mean 2% (0.16 eV) in r²SCAN+rVV10, 8% in RPBE, 5% in rev-vdW-DF2 and 2% in HSE06. Against four of tungsten's fluorides, which also lack spin–orbit coupling, r²SCAN+rVV10 overbound by a mean 7% (0.9 eV). Removal energies haven't been checked against measurements, and aren't etch rates. They can jump by several eV between coverages, with how well the hole heals. Of about 1,600 whose remaining atoms another calculation also reached, a fifth were over 10% lower with the rest in its lowest known form. RPBE's removal energies can be far below the others'. In one test each on Si, TiN and HfO₂, relaxing the slabs in RPBE at its own volume raised them by 1, 5 and 19% (up to 0.65 eV), which closed under a fifth of that difference. A second search, twice as hard and from another seed, ended over 0.05 eV a cell above or below the first in 3 of 78 plain overlayers, and in 33 of 76 rebuilt layers. Those 33 differed by a median 3% of the mean reaction energy (0.04 eV), and four by over 10%. On the same structures and one k-point, VASP differed from our DFT code by a mean 0.7% in both 173 reaction energies (0.01 eV) and 100 removal energies (0.03 eV).", "lowest_structure_in_r²SCAN+rVV10": "The added atoms lie on the surface, and break none of its back bonds.", "reaction_energies_eV (negative is downhill)": [{"reaction": "1/2 N₂(g) → N(surface)", "mean_from_the_starting_surface": {"r²SCAN+rVV10": 2.77, "RPBE": 3.11, "rev-vdW-DF2": 2.72}, "methods_on_its_sign": "they agree"}, {"reaction": "N(g) → N(surface)", "mean_from_the_starting_surface": {"r²SCAN+rVV10": -2.02, "RPBE": -1.95, "rev-vdW-DF2": -2.43}, "methods_on_its_sign": "they agree"}, {"reaction": "NH₃(g) → N(surface) + 3/2 H₂(g)", "mean_from_the_starting_surface": {"r²SCAN+rVV10": 3.77, "RPBE": 3.91, "rev-vdW-DF2": 3.56}, "methods_on_its_sign": "they agree"}], "taking_off_an_atom": {"about": "The energy to take one atom of the surface into the gas, alone or with ligands from within 5 Å. PET-MAD-S ranked up to 12 unlike atoms that have enough within that reach, mostly with only their own and the nearest others, and DFT relaxed what the easiest of those left behind. That had no further search, so each value is an upper bound on its reaction's energy in this cell. A lone atom was taken from a modified site. Bonds and moves are net changes, since a like atom can drop into the hole. Only these products were tried.", "from_this_surface": [{"leaves_as": "Au(g)", "its_unpaired_electrons_in_r²SCAN+rVV10": 1, "energy_eV": {"r²SCAN+rVV10": 4.05, "RPBE": 2.6, "rev-vdW-DF2": 3.6}, "methods_on_the_sign": "they agree", "bonds_cut": {"Au–Au": 8, "Au–N": 1}, "net_bonds_gained_by_the_rest": {"Au–N": 1}, "atoms_tried": 2, "largest_move_of_the_rest_Å": 0.78}], "from_the_starting_surface": [{"leaves_as": "Au(g)", "its_unpaired_electrons_in_r²SCAN+rVV10": 1, "energy_eV": {"r²SCAN+rVV10": 4.23, "RPBE": 2.85, "rev-vdW-DF2": 3.81}, "methods_on_the_sign": "they agree", "bonds_cut": {"Au–Au": 8}, "atoms_tried": 1, "largest_move_of_the_rest_Å": 0.12}]}, "the_modified_layer": {"about": "All in r²SCAN+rVV10, as means over each group. For the surface's own atoms, two numbers are the values before and after the modification. Bonds are judged by distance. A back bond joins two of the starting surface's atoms, other than H and terminal groups, and counts as broken once it's 25% longer or another atom has gone into it. ICOHP (more negative for a stronger covalent bond, and not a bond energy) and the bond order ICOBI come from our DFT code's own, still provisional projection, and compare only between bonds of the same elements. Bader's charges are left out where their basins are in doubt. Löwdin's depend on the projection, and show only trends.", "added_atoms": [{"atoms": "1 N, bonded to 3 Au", "height_over_those_Å": 0.82, "Bader_charge_e": -0.69, "Löwdin_charge_e": -0.92, "N–Au": {"length_Å": 2.07, "range_Å": [2.02, 2.09], "ICOHP_eV": -3.26, "ICOBI": 0.5}}], "lowest_and_highest_added_atom_over_the_starting_top_Å": [0.94, 0.94], "mean_distance_to_the_nearest_like_added_atom_Å": {"N": 11.6}, "the_surface's_atoms": [{"atoms": "3 Au, bonded to 1 N of the added atoms", "rise_Å": 0.12, "Bader_charge_e": [-0.05, 0.17], "change_of_Löwdin_charge_e": 0.29, "back_bonds_an_atom": {"before": 8.0, "kept": 8.0}, "kept_back_bonds": {"to": "Au", "length_Å": [2.891, 2.979], "ICOHP_eV": [-0.71, -0.57], "ICOBI": [0.116, 0.092]}}], "broken_back_bonds_in_the_cell": 0}, "levels_eV": {"work_function_before_and_after": {"r²SCAN+rVV10": [5.12, 5.27], "RPBE": [4.85, 4.99], "rev-vdW-DF2": [5.31, 5.44]}, "its_change": {"r²SCAN+rVV10": 0.15, "RPBE": 0.14, "rev-vdW-DF2": 0.13}}, "other_structures": {"others_that_r²SCAN+rVV10_relaxed_to_within_0.01_to_0.2_eV_a_cell": 1, "some_with_other_sites_or_bonds (which needn't be the next lowest)": [{"r²SCAN+rVV10_energy_above_this_one_eV_a_cell": 0.03, "added_atoms": "1 N bonded to 4 Au. Broken bonds of the surface's own: 0."}, {"r²SCAN+rVV10_energy_above_this_one_eV_a_cell": 0.22, "added_atoms": "1 N bonded to 4 Au. Broken bonds of the surface's own: 12. New ones: 4."}]}, "structure": {"about": "Relaxed in r²SCAN+rVV10, in Cartesian Å, and without its 48 deepest atoms.", "cell": [[11.597, 0.0, 0.0], [0.0, 11.597, 0.0], [0.0, 0.0, 28.0]], "added": ["N 0.41 6.21 11.12"], "others": ["Au 1.73 7.53 10.33", "Au 1.17 4.44 10.29", "Au 10.24 6.97 10.28", "Au 9.93 4.13 10.22", "Au 1.51 10.33 10.19", "Au 4.53 7.31 10.19", "Au 1.41 1.58 10.18", "Au 7.38 7.20 10.18", "Au 4.39 10.19 10.18", "Au 10.11 1.36 10.18", "Au 7.16 4.32 10.18", "Au 4.32 1.49 10.18", "Au 7.29 10.12 10.18", "Au 10.20 10.12 10.18", "Au 7.22 1.42 10.18", "Au 4.33 4.40 10.18", "Au 2.81 3.01 8.23", "Au 8.81 8.61 8.23", "Au 2.86 5.86 8.22", "Au 0.06 8.65 8.22", "Au 2.96 8.76 8.17", "Au 5.80 0.00 8.15", "Au 0.01 11.60 8.15", "Au 5.80 5.81 8.15", "Au 2.91 0.07 8.14", "Au 5.87 8.71 8.14", "Au 11.54 2.92 8.14", "Au 8.72 5.74 8.14", "Au 8.70 11.54 8.14", "Au 5.74 2.90 8.14", "Au 8.64 2.84 8.11", "Au 11.59 5.79 8.02"]}, "run_times": ["r²SCAN+rVV10 relaxation of the starting surface in our DFT code, with other functionals' single points (80 atoms): 1,830 s on 16 vCPUs (AMD EPYC).", "r²SCAN+rVV10 relaxations of a gas in our DFT code, with other functionals' single points, 5 runs (1 to 4 atoms): 29 to 352 s each on 8 vCPUs (AMD EPYC, Intel Xeon).", "relaxations with the treatment undone, on the learned potential PET-MAD-S (1.6): 30 s on 32 vCPUs (AMD EPYC 9755).", "r²SCAN+rVV10 relaxations of the surfaces that products leave behind, in our DFT code, with other functionals' single points, 2 runs (79 to 80 atoms): 999 to 3,245 s each on 32 vCPUs (AMD EPYC).", "basin hopping on the learned potentials PET-MAD-XS and PET-MAD-S (1.6), 2 runs (81 atoms): 630 to 1,078 s each on 16 vCPUs (AMD EPYC).", "r²SCAN+rVV10 relaxations of a coverage's candidates in our DFT code, with other functionals' single points (81 atoms): 4,529 s on 32 vCPUs (AMD EPYC).", "relaxations with a learned potential, and not DFT (81 atoms): 1 s on one shared H100."]}